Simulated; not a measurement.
{"formula": "Ti2Ag", "space_group": "I4/mmm", "property": "dilute substitutional solute", "of": {"solute": "Al"}, "method": {"name": "r²SCAN supercell, relaxed in a fixed cell and corrected for its strain", "program": "dft", "known_error": "In pure non-magnetic metals, plain r²SCAN missed 22 measured heats of solution by 0.13 eV on average and up to 0.5, 32 changes of volume by 0.6 Å³ and up to 3.8, with transition metals' the worst, and 18 bindings with a vacancy by 0.07 eV and up to 0.2, and all three heats at saturation were 0.3 to 0.7 eV too high; no compound was checked."}, "notes": ["One atom of Al took the place of one of Ag or Ti in a supercell of 48 atoms that repeats every 9.6 Å, and the atoms were relaxed in the fixed cell. Each of two unlike sites was calculated."], "values": {"replaces": "Ag", "heat_of_solution_from_its_element_eV": -0.65, "chemical_potential_of_the_replaced_atom_for_that_heat_from_its_element_eV": -0.13, "heat_of_solution_at_saturation_eV": 0.51, "change_of_volume_Å3_per_solute_atom": -1.0}, "structure": {"cell": {"a": 2.936, "c": 11.887}, "sites": [["Ti", "4e", 0, 0, 0.3284], ["Ag", "2a", 0, 0, 0]], "relaxed_in": "r²SCAN", "starting_structure": "a calculated one from the Materials Project"}, "ground_state": {"method": "r²SCAN", "program": "dft", "energy_above_hull_meV_per_atom": 0, "magnetic_order": "none"}, "notes_on_the_results": {"notes": ["Its heat of solution on Ag is −0.65 eV, counted from fcc Al (space group Fm-3m), so dissolving it gives off heat. That is for the growth of the host that favours the solute most, with a chemical potential, counted from the element at 0 K, of −0.13 eV for Ag, in equilibrium with elemental Ti. The heat would be −0.60 eV on Ti, in the growth that favours each. So those differences needn't be site preferences. The Al prefers the site of Ag to that of Ti by 0.08 eV where the host is grown poorest in Ag, and the site of Ti to that of Ag by under 0.01 eV where it is poorest in Ti. At saturation the heat on Ag is 0.51 eV, with chemical potentials, counted from the elements at 0 K, of −1.12 eV for Al and −0.09 eV for Ag, in equilibrium with solid TiAg from the Materials Project and solid Ti₃Al from the Materials Project. The higher the heat at saturation, the less dissolves.", "With the Al on Ag, relaxing moves the nearest atoms: 8 Ti by 0.01 Å inwards; 4 Ag by 0.05 Å inwards. The Al stays on the site, and as nearest neighbours has 4 Ag at 2.88 Å and 8 Ti at 2.91 Å. By the cell's stress and the host's bulk modulus, each atom of Al would shrink the crystal by 1.0 Å³, or 6% of a mean atom's volume. This state has no moments, and no run started with one on the solute.", "On Ti the Al would change the volume by −2.3 Å³, and has 8 Ti at 2.79 to 2.92 Å and 4 Ag at 2.85 Å.", "No site between the atoms was calculated. Each cell was relaxed again after the Al had been pushed 0.3 Å off its place, so that no symmetry could hold it. That gained no more than 0.02 eV. A lower form may still have been missed. Zero-point motion and the entropy of vibrations are left out."]}, "run_times": {"this_property": ["Choice of a supercell: 4 s on 16 vCPUs (AMD EPYC).", "r²SCAN single point, 7 runs: from 16 s (3 atoms, 2,880 k-points) to 5.0 min (48 atoms, 180 k-points) on 16 vCPUs (AMD EPYC), summing to 11 min.", "r²SCAN relaxation in a fixed cell, 6 runs (48 atoms, 3×3×3 k-mesh): from 37 s to 82 s (both of those: 5 steps) on 16 vCPUs (AMD EPYC), summing to 6.1 min.", "Together these used 4.5 vCPU-hours.", "Its runs, timed or not, include those on the perfect crystal, but not any shared ones behind its elements' energies and its competing phases."]}}